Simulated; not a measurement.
{"formula": "Ag2BiCuF8", "space_group": "P-1", "property": "relaxed structure and formation energy", "method": {"name": "r²SCAN+U (U = 3 eV on Cu)", "program": "dft", "known_error": "On oxides, oxysalts and halides of mono- and divalent Cu in our tests, each left out of the fit of its elements' energies, it missed measured formation enthalpies by 0.02 eV per atom on average. Its competing phases and elements may have used one too. Put on one zero, their energies agreed within 0.13 meV per atom in nine of ten, but about one magnetic run in fifty ended in another state."}, "notes": ["A learned potential took the relaxation's first steps, and DFT finished it. No distortion of lower symmetry was looked for, except any that an order of spins or orbitals brings, so the crystal may be unstable against one.", "The values with spin–orbit coupling rest on a further run, with no atom moved and the spins started along c. All the others leave it out. In our tests on four compounds of Pb, formation energies lay 0.12 eV per atom below measured enthalpies on average without the coupling, and 0.03 below with it.", "The hull is built from a list of measured and predicted phases of these elements, in the same method. Most of those were relaxed by a learned potential and then loosely by DFT, which in a few left the potential's cell as it was.", "The energies of the metals with a U, and of O₂, F₂ and Cl₂, each have a shift that is fitted to measured formation enthalpies.", "The states at the Fermi level are averaged over about 0.1 eV.", "A label such as F1 counts that element's sites, in the structure's order.", "The formation energy is relative to fcc Ag, rhombohedral Bi, Cu's fitted energy and F₂'s fitted energy.", "Our list of phases has no other structure of this formula, so none was compared.", "r²SCAN+U can choose the wrong magnetic order, or give one to a crystal that really has none."], "caution": "Some of these results are doubtful; see the notes after them.", "values": {"formation_energy_eV_per_atom": -1.829, "energy_above_hull_meV_per_atom": 55, "band_gap_eV": 0.0, "states_at_fermi_level_per_eV_per_atom": 0.37, "unenhanced_sommerfeld_coefficient_mJ_per_K2_per_mol_of_atoms": 0.88, "density_g_per_cm3": 6.3, "volume_Å3_per_atom": 14.06, "magnetic_order": "ferrimagnetic", "kind_of_order_is_decided_in_this_method": true, "net_moment_μB_per_formula_unit": 0.0, "formation_energy_with_spin_orbit_eV_per_atom": -1.779, "band_gap_with_spin_orbit_eV": 0.0, "states_at_fermi_level_with_spin_orbit_per_eV_per_atom": 0.38, "dimensions_of_bonding": 3, "is_polar": false, "nearest_neighbours_Å": {"Cu–F": 1.88, "Ag–F": 2.21, "Bi–F": 2.3}, "neighbours": {"Ag": "8 F at 2.21 to 2.91 Å", "Bi": "8 F at 2.30 to 2.47 Å [BiF₈ cube]", "Cu": "4 F (2 at 1.88 and 2 at 1.94 Å) [CuF₄ square, angles 86 to 94°]", "F1": "1 Cu at 1.88 Å, 1 Bi at 2.38 Å and 2 Ag at 2.59 and 2.86 Å", "F2": "2 Ag at 2.28 and 2.33 Å and 1 Bi at 2.30 Å", "F3": "1 Cu at 1.94 Å and 2 Ag at 2.21 and 2.46 Å", "F4": "2 Ag at 2.23 and 2.91 Å and 2 Bi at 2.32 and 2.47 Å"}, "shortest_distances_of_other_pairs_Å": {"Ag–Ag": 3.65, "Ag–Cu": 3.71, "Ag–Bi": 3.83, "Bi–Cu": 3.94}, "lowest_mixture_of_other_formulas": [{"formula": "AgBi4F13", "space_group": "I-4", "share_of_atoms": 0.375, "formation_energy_eV_per_atom": -2.477, "structure_is_by_analogy": true}, {"formula": "AgF2", "space_group": "Pbca", "share_of_atoms": 0.25, "formation_energy_eV_per_atom": -1.342, "structure_is_from": "the Materials Project"}, {"formula": "Ag2CuF4", "space_group": "P2_1/c", "share_of_atoms": 0.219, "formation_energy_eV_per_atom": -1.491, "structure_is_from": "our own calculations"}, {"formula": "CuF2", "space_group": "P2_1/c", "share_of_atoms": 0.156, "formation_energy_eV_per_atom": -1.878, "structure_is_from": "the Materials Project"}], "energy_above_that_mixture_meV_per_atom": 55}, "structure": {"cell": {"a": 4.027, "b": 5.329, "c": 7.879, "alpha": 88.43, "beta": 89.54, "gamma": 86.57}, "sites": [["Ag", "2i", 0.4687, 0.4884, 0.2694], ["Bi", "1a", 0, 0, 0], ["Cu", "1b", 0, 0, 0.5], ["F", "2i", 0.0407, 0.1448, 0.2814], ["F", "2i", 0.0371, 0.3371, 0.8137], ["F", "2i", 0.3781, 0.7621, 0.4733], ["F", "2i", 0.4961, 0.7703, 0.9479]], "relaxed_in": "r²SCAN+U (U = 3 eV on Cu)", "before_relaxation": {"source": "a calculated one from the Alexandria database", "space_group": "P-1", "cell": {"a": 4.083, "b": 5.475, "c": 7.985, "alpha": 87.66, "beta": 89.33, "gamma": 86.73}, "sites": [["Ag", "2i", 0.4749, 0.4874, 0.2672], ["Bi", "1a", 0, 0, 0], ["Cu", "1b", 0, 0, 0.5], ["F", "2i", 0.0344, 0.1415, 0.2827], ["F", "2i", 0.0356, 0.338, 0.8188], ["F", "2i", 0.3533, 0.7639, 0.4649], ["F", "2i", 0.496, 0.7805, 0.945]]}}, "notes_on_the_results": {"notes": ["Occupations of the d shells' natural orbitals, out of 1 for each spin, with U = 3 eV on Cu: Cu, majority 1.00 × 2, 0.99 × 2, 0.98 and minority 1.00 × 2, 0.99, 0.98, 0.24.", "The electrons with a U may settle in several states, and this is the lowest that a search found in this cell.", "Its Fermi level lies about 0.2 eV below a gap of about 1.5 eV, with 1 hole between them for every 12 atoms.", "The crystal comes out as a metal with its U, which suits insulators: a U favours moments, and an order of charges or orbitals that would open a gap can be missed."]}, "run_times": {"relaxation_and_ground_state": ["The learned potential PET-MAD, first guess at the structure, which DFT may not use (12 atoms): 18 s on 4 vCPUs (AMD EPYC).", "r²SCAN+U single point, 4 runs (12 atoms, spin-polarised): from 14 s (32 k-points, light settings) to 17 s (48 k-points) on 4 vCPUs (AMD EPYC), summing to 61 s.", "r²SCAN+U single point, 30 runs: from 12 s (12 atoms, 168 k-points, light settings) to 85 s (24 atoms, 280 k-points, spin-polarised) on 16 vCPUs (AMD EPYC), summing to 13 min.", "r²SCAN+U search for the lowest filling of the orbitals, 2 runs (12 atoms, 18 k-points, spin-polarised, light settings): 17 to 28 s each on 4 vCPUs (AMD EPYC).", "r²SCAN+U relaxation (12 atoms, 224 k-points, spin-polarised, 7 steps): 55 s on 16 vCPUs (AMD EPYC).", "r²SCAN+U single point with band energies, 2 runs (12 atoms, 560 k-points, spin-polarised): 46 s (bands at 67 k-points) and 83 s (bands at 665 k-points) on 16 vCPUs (AMD EPYC).", "r²SCAN+U single point with density of states (12 atoms, 108 k-points, 864-point k-mesh for the density of states, spin-polarised): 26 s on 16 vCPUs (AMD EPYC).", "r²SCAN+U+SOC single point with density of states (12 atoms, 108 k-points, 864-point k-mesh for the density of states): 11 min on 16 vCPUs (AMD EPYC).", "Together these used 7.2 vCPU-hours."]}}